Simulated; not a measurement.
{"formula": "YBiO3", "space_group": "Pnma", "property": "point defect", "of": {"defect": "Pb on Bi's site"}, "method": {"name": "HSE06 supercell at one k-point, with the atoms held where r²SCAN left them after a search in PBEsol, and corrected for its size", "program": "VASP 6.6.1, with our DFT code for the band gap and the permittivities, and pydefect 0.10.1 for the correction", "known_error": "Only two deep acceptors' levels were checked, which were 0.06 and 0.13 eV deeper than measured; it binds localised holes less deeply than our study in r²SCAN, by up to 2 eV in the widest gaps."}, "notes": ["Charges from +1 to −1 were calculated, in a supercell of 80 atoms whose images lie 11.5 Å apart. There, at one mean-value k-point, away from Γ, VASP relaxed nine defect structures with PBEsol, and then, with r²SCAN, the best at each charge that the defect held. A relaxation stops, often at its first step in the second functional, once it is predicted to gain under 4 meV more in the first or 8 meV in the second, and that gain is counted. One that runs out of steps may have up to 50 meV left. The size correction (after Kumagai and Oba) uses a static permittivity of 22 to 39 by axis.", "Spin–orbit coupling is left out, and could move a level in the 6p shell of Pb by half an eV or more, though hardly one in its 6s shell.", "Only the nearest neighbours are listed, so longer bonds may be left out.", "In such a compound of Bi, HSE06's gap may be too wide as well as too narrow, and the levels' depths err with it.", "The remaining notes are on the crystal's structure and ground state.", "With spin–orbit coupling a gap in r²SCAN is usually too narrow, so it needn't be nearer the real one than the gap without."], "caution": "Some of these results are doubtful; see the notes after them.", "values": {"host_band_gap_eV": 3.94, "stable_charges": [1, -1], "further_charges_may_be_stable": true, "transition_levels": [{"charges": "+1/-1", "above_valence_band_eV": 0.77, "below_conduction_band_eV": 3.17}]}, "structure": {"cell": {"a": 6.233, "b": 8.395, "c": 5.755}, "sites": [["Y", "4a", 0, 0, 0], ["Bi", "4c", 0.0302, 0.25, 0.4875], ["O", "4c", 0.4486, 0.25, 0.6484], ["O", "8d", 0.1798, 0.567, 0.6638]], "relaxed_in": "r²SCAN", "starting_structure": "a calculated one from the Alexandria database"}, "ground_state": {"method": "r²SCAN", "program": "our DFT code", "energy_above_hull_meV_per_atom": 53, "magnetic_order": "none"}, "notes_on_the_results": {"notes": ["VASP then ran HSE06 on four of the defect's structures and on the perfect cell, with the atoms held. Those are the states that were stable in r²SCAN or might become so, and the hybrid hasn't tested any other charge. The valence-band top is the perfect cell's highest level, moved by r²SCAN's step from its k-point to the true top, and the gap of 3.9 eV is HSE06's by our DFT code. These values leave out spin–orbit coupling, which narrows the ground state's gap by 0.40 eV.", "As the Fermi level rises through the gap, the defect's charge goes from +1 to −1. (+1/−1) lies 0.77 eV above the valence-band top and 3.17 eV below the conduction-band bottom. It takes more than one electron at once, but there the charge 0 lies 0.02 eV higher, so near that a negative U isn't shown.", "Counting from the valence-band top, the study from r²SCAN's energies, in the same gap, has (+1/0) unsettled at 0.66 eV; (0/−1) at 0.93 eV. That study's energy at a charge of 0 isn't plain r²SCAN's, whose self-interaction tends to spread a carrier. The trapped hole's energy is taken from its orbital, as calculated in the same structure without that carrier.", "At a charge of −1, it has 4 O at 2.32 to 2.82 Å, where Bi had 4 O at 2.16 to 2.77 Å. At a charge of +1, it has 6 O at 2.15 to 2.54 Å, where Bi had 3 O at 2.16 to 2.20 Å.", "With self-interaction taken out, the study in r²SCAN traps a hole 0.93 eV from the valence-band top, at a charge of 0. Methods can differ by half an eV or more on such a carrier, even on one structure.", "Another form of this crystal is 2 meV per atom lower, so this one may be unstable to a distortion that this supercell can't hold.", "The remaining notes are on the crystal's structure and ground state.", "Without spin–orbit coupling, a wide gap in r²SCAN of an oxide of Bi is typically within about 10% of the measured edge of absorption."]}, "run_times": {"this_property": ["Our DFT code, r²SCAN single point (20 atoms, 36 k-points): 16 s on 4 vCPUs (Intel Xeon).", "Our DFT code, HSE06 single point with band energies (20 atoms, 24 k-points, bands at 3 k-points): 76 s on 16 vCPUs (AMD EPYC).", "Our DFT code, r²SCAN single point with band energies (20 atoms, 64 k-points, bands at 4 k-points): 13 s on 4 vCPUs (AMD EPYC).", "Our DFT code, r²SCAN DFPT Γ-point phonons, permittivity and Born charges with their ground state (20 atoms, 36 k-points, further k-points of its own for the field's response): 62 s on 16 vCPUs (AMD EPYC).", "pydefect, finite-size charge corrections, 16 runs: 2 to 3 s each on 4 vCPUs, summing to 40 s.", "Its runs, timed or not, include those on the perfect crystal, and the semilocal search for the defect's structures."]}}